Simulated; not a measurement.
{"formula": "Mg2Rh3In3", "space_group": "Immm", "property": "orbital make-up of the electronic states", "method": {"name": "r²SCAN, with Löwdin's projections of the states", "program": "our DFT code", "known_error": "In our tests on 61 crystals, our DFT code and VASP agreed within 0.05 eV on a centre and 1 point on a share nine times in ten, but another choice of orbitals often changes a share by 10 to 60% of itself, and typically moves a centre by 0.1 eV, or by 0.3 for an early metal's d and 0.7 for a metal's p."}, "notes": ["Our DFT code projects the states on free atoms' orbitals, made orthogonal by Löwdin's method, and our own script averages over energy, so counts and shares are approximate.", "A shell's centre is the mean energy of the middle 80% of its filled states, over all its element's atoms, and its marks are the means around their 10% and 90% points. Its count includes its share of the bonds, so a formally empty shell has one too.", "Energies are from the Fermi level, and states are counted down to −12 eV, or −17 for In 5s and In 5p. A shell may have gaps between its marks, so its centre is a mean and needn't be a level. Weight in a distant band can pull a mark far out, and the centre too.", "Densities of states are of both spins, and are converged to about 5%, except beside narrow peaks and in dips. Those at the Fermi level are averaged over about 0.1 eV, so beside a steep edge they take in its tail.", "The rest of the states lies in shells that aren't named, such as most elements' outer s, or in no orbital, as between the atoms. Most metals' empty p shells aren't projected on, so their neighbours' counts and shares take in part of that weight.", "These states are calculated without spin–orbit coupling, which would split In 5p."], "values": {"filled_shells": {"Rh 4d": {"electrons_per_atom": 8.6, "centre_eV": -2.33, "lower_mark_eV": -4.1, "upper_mark_eV": -1.1}, "In 5s": {"electrons_per_atom": 1.1, "centre_eV": -6.61, "lower_mark_eV": -8.8, "upper_mark_eV": -3.1}, "In 5p": {"electrons_per_atom": 2.3, "centre_eV": -3.75, "lower_mark_eV": -7.2, "upper_mark_eV": -1.1}}, "states_at_the_fermi_level_per_eV_per_atom": 0.32, "mean_states_per_eV_per_atom_in_ranges_from_the_fermi_level": {"−1.5 to 0 eV": 0.59, "−0.3 to 0 eV": 0.33, "0 to 0.3 eV": 0.31, "0 to 1.5 eV": 0.35}, "shares_at_the_fermi_level_percent": {"Rh 4d": 50, "In 5p": 28, "In 5s": 6, "the rest": 16}, "states_at_the_fermi_level_per_eV_per_atom_of_its_element": {"Rh 4d": 0.43, "In 5s": 0.052, "In 5p": 0.24}}, "structure": {"cell": {"a": 3.451, "b": 4.421, "c": 17.868}, "sites": [["Mg", "4i", 0, 0, 0.2592], ["Rh", "2a", 0, 0, 0], ["Rh", "4j", 0.5, 0, 0.3742], ["In", "2c", 0.5, 0.5, 0], ["In", "4j", 0.5, 0, 0.121]], "relaxed_in": "r²SCAN", "starting_structure": "a calculated one from the Alexandria database"}, "ground_state": {"method": "r²SCAN", "program": "our DFT code", "energy_above_hull_meV_per_atom": 98, "magnetic_order": "none"}, "notes_on_the_results": {"notes": ["Within 1.5 eV of the Fermi level the density of states, per eV and atom and averaged over about 0.1 eV, is highest (1.59) at the lower end of that range. Within 1.5 eV of the Fermi level it is lowest (0.26) at +1.45 eV."]}, "run_times": {"this_property": ["Our DFT code, r²SCAN single point with density of states (8 atoms, 11×11×11 k-mesh, 19×19×19 k-mesh for the density of states): 35 s on 16 vCPUs (AMD EPYC)."]}}